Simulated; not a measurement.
{"step": "Al(Me-amd)(CH3)* → Al(CH3)* + Me-amd*", "abbreviations": {"Me-amd": "N,N'-dimethylacetamidinate, C4H9N2"}, "face": "NiAl(110)", "about": "Part of a network of reactions for the thermal atomic layer deposition of NiAl on itself. The slab was cut from the crystal at rev-vdW-DF2's lattice (a = 2.881 Å), and is 6.2 Å thick, with its lowest 50% of atoms held and Al and Ni outermost. In rev-vdW-DF2 it had the lowest surface energy of 8 endings of 5 low-index faces that aren't polar, each in its smallest cell, at chemical potentials midway between those of the film's equilibria with its two neighbouring solids. In rev-vdW-DF2's tests of this slab with Cl, CO and an adatom, a finer k-mesh than the energies' moved an energy of adsorption by up to 0.02 eV (1.2%), a wider cell (where the site was the same) by 0.01 eV (1.1%), and more held layers by 0.04 eV (2.9%), where the percentages are of those energies' mean size.", "method": "Plane-wave PAW DFT in our DFT code. rev-vdW-DF2 made the structures and vibrations, from starts that learned potentials proposed, and r²SCAN+rVV10, optB88-vdW and RPBE are single points on those structures. optB88-vdW is close kin to rev-vdW-DF2, so their agreement shows little, and RPBE has no dispersion, so it binds large fragments too weakly. A star marks what is adsorbed. Each fragment is alone in its cell on a clean face, where a film that grows is crowded and rough. Energies are electronic, with no zero-point energy unless they say so. The slab is Al32Ni32, with its lowest 32 atoms held, in a cell of 0.94 nm² by 25 Å, with a dipole correction. Its k-mesh is 2×2 shifted for structures and 3×3 for energies, which are extrapolated from a Gaussian smearing of 0.2 eV. Each energy had a search for lower electronic states. rev-vdW-DF2's also tested for a magnet, and the other methods have spin only where it found one. Wavenumbers are with the slab held still, so by the reduced mass the stretch of a bond to one of its atoms is too low, by up to about half where that atom is much the lighter. Reactants and products are each at their lowest found, and apart, from runs that aren't among those timed here. Atoms count as bonded within 1.22 times the sum of their covalent radii plus 0.1 Å, and hollows of different stacking aren't told apart.", "search": "The learned potential PET-MAD began 32 scans, and refined the lowest, which it also tried at 24 other places. Another learned potential climbed from 32 copies of the lowest tops. DFT tried 2 of the lowest paths, and a lower one may exist. Moves between sites and conformers are taken to be faster than the step. One calculator jumped between all these structures, which is the likely cause of any warning on its trajectory's energy.", "known_errors": ["Against 15 barriers of small molecules on Ru, Rh, Ir and NiAl, derived from measurements (three are those of functionals that match molecular beams, one of them RPBE), the mean absolute error was 0.41 eV (46% of the mean size) in rev-vdW-DF2, 0.50 (55%) in r²SCAN+rVV10, 0.35 (39%) in optB88-vdW and 0.16 (18%) in RPBE. On average rev-vdW-DF2 put the 7 from the gas 0.56 eV (77%) too low, the 5 splittings on the surface 0.29 eV (31%) too low and the 3 recombinations 0.28 eV (22%) too high. In rev-vdW-DF2, 29 differences between them of over 0.2 eV (0.87 on average) were 58% off, and 86% had the right sign. So rev-vdW-DF2 missed our pass mark (0.2 eV and 25%, with differences under 50% off and 85% right in sign). RPBE met it. Trends between faces are barely tested. No measured case had a halogen, a precursor or a large ligand, or was on Mo or a silicide.", "In all 26 whole reactions that were checked against tabulated enthalpies (of metal halides, carbonyls and RuO₄), all four methods put the way from the gaseous precursor to the film too far uphill, by a mean 1.6 to 1.9 eV a molecule (47% to 57% of the mean size). Their spread doesn't show this error, and how it's shared among the steps is unknown.", "A random 162 steps were searched again on PET-MAD alone, about three times as hard and from another seed. In rev-vdW-DF2 its top was over 0.1 eV lower (about 14% of a typical barrier) in 24, and that much higher in 11. Only 10 of the lower ones were converged saddles that lead to the products, and those were at most 0.5 eV lower.", "As a test of the program alone, VASP made r²SCAN+rVV10 single points on the same structures for 1099 steps of smaller fragments without spin. Its barriers differed from our DFT code's by a mean 0.004 eV (0.6% of their mean size), and by at most 0.03."], "outcome": "The top is a saddle that was converged on DFT's forces, with a negative curvature along its mode. DFT relaxations from its two sides gave the structures before and after it. Those could stop at 0.05 eV/Å, so either may be a shelf and no true minimum. It's the highest point of a path of several stages, not all of which DFT followed.", "top_above_the_reactants_eV": {"rev-vdW-DF2": 0.55, "r²SCAN+rVV10": 0.48, "optB88-vdW": 0.62, "RPBE": 0.76, "range": "0.28 eV, 46% of their mean size (0.14 eV without RPBE)"}, "reaction_energy_eV": {"rev-vdW-DF2": 0.38, "r²SCAN+rVV10": 0.36, "optB88-vdW": 0.41, "RPBE": 0.29, "range": "0.12 eV, 33% of their mean size (0.05 eV without RPBE)", "signs": "agree"}, "rates": {"about": "By transition-state theory, at kT/h over the highest in free energy of the top and the two sides, with no tunnelling, diffusion or count of equivalent paths. Where two fragments meet, a constant is per site, and is to be multiplied by both coverages. The adsorbate's atoms vibrate harmonically on a rigid slab, with imaginary modes and those under 50 cm⁻¹ raised to that, which understates the entropy of what is loosely bound.", "°C": [200, 300, 400], "forward": {"rev-vdW-DF2_zero_point_change_to_the_top_eV": 0.0, "rev-vdW-DF2_prefactor_over_the_top_at_300_°C_per_s": "2.7e+11", "log10_rate_constant_per_s": {"rev-vdW-DF2": [5.5, 6.6, 7.3], "r²SCAN+rVV10": [6.3, 7.2, 7.8], "optB88-vdW": [4.9, 6.0, 6.8], "RPBE": [3.3, 4.7, 5.7], "range": [3.0, 2.5, 2.1], "range_without_RPBE": [1.4, 1.2, 1.0]}}, "backward": {"rev-vdW-DF2_zero_point_change_to_the_top_eV": 0.0, "rev-vdW-DF2_prefactor_over_the_top_at_300_°C_per_s": "1.7e+11", "log10_rate_constant_per_s": {"rev-vdW-DF2": [9.4, 9.7, 9.9], "r²SCAN+rVV10": [9.9, 10.2, 10.3], "optB88-vdW": [9.0, 9.4, 9.7], "RPBE": [6.3, 7.1, 7.7], "range": [3.6, 3.1, 2.6], "range_without_RPBE": [0.9, 0.8, 0.6]}}}, "in_rev-vdW-DF2": {"apart": {"Al(Me-amd)(CH3)*": "Al to 1 Al and 1 Ni; N to 1 Al", "Al(CH3)*": "Al to 2 Al and 2 Ni", "Me-amd*": "N to 1 Al (×2)"}, "along_the_path": {"before": {"eV_against_the_top_on_the_structures_mesh": -0.47, "parting_Al1–N10_Å": 2.06, "bonded": "Al to 2 Al and 2 Ni; N to 1 Al (×2)"}, "top": {"eV_against_the_top_on_the_structures_mesh": 0.0, "parting_Al1–N10_Å": 3.64, "bonded": "Al to 2 Al and 2 Ni; N to 1 Ni; N to 1 Al"}, "after": {"eV_against_the_top_on_the_structures_mesh": -0.04, "parting_Al1–N10_Å": 4.18, "bonded": "Al to 2 Al and 2 Ni; N to 1 Ni; N to 1 Al"}}, "at_the_top": {"bonds_to_the_slab_Å": {"Al1–Ni(s)": [2.35, 2.36], "Al1–Al(s)": [2.75, 2.8], "N10–Ni(s)": [2.06], "N16–Al(s)": [1.95]}, "own_bonds_Å": {"Al1–C2": 1.97, "C6–N10": 1.47, "N10–C11": 1.35, "C11–C12": 1.51, "C11–N16": 1.33, "N16–C17": 1.46}, "bader_charge_e": -0.0, "bader_charges_e": {"Al1": 1.5, "C2": -0.72, "C6": 0.3, "N10": -1.17, "C11": 1.01, "C12": 0.01, "N16": -1.37, "C17": 0.32}, "work_function_eV": {"clean": 4.89, "with_it": 3.51}, "d_band_centre_of_the_bonded_atoms_when_clean_eV": -1.53, "largest_move_of_a_slab_atom_Å": 0.18, "wavenumbers_cm-1": "15i 62 69 97 102 112 117 145 156 164 192 209 221 239 243 265 290 367 428 527 558 600 610 623 630 807 954 1003 1023 1074 1088 1098 1125 1148 1157 1341 1360 1376 1395 1398 1402 1412 1427 1428 1430 1445 1457 1510 2858 2892 2908 2925 2950 2955 2959 2969 3001 3008 3018 3065", "structure_Å": "Al1 0.00 0.00 1.76; C2 -0.02 0.03 3.73; H3 -1.04 0.23 4.09; H4 0.64 0.82 4.13; H5 0.30 -0.93 4.16; C6 3.36 -2.52 2.62; H7 2.96 -3.30 1.95; H8 2.69 -2.47 3.50; H9 4.36 -2.85 2.95; N10 3.41 -1.25 1.89; C11 3.53 -0.14 2.65; C12 3.74 -0.26 4.14; H13 2.79 -0.47 4.66; H14 4.15 0.67 4.56; H15 4.43 -1.08 4.37; N16 3.48 1.06 2.07; C17 3.45 2.27 2.89; H18 3.13 3.10 2.25; H19 4.45 2.52 3.29; H20 2.73 2.19 3.72; Al(s) -1.68 1.19 -0.05; Al(s) 1.75 -1.28 -0.01; Ni(s) 0.83 1.10 -0.16; Ni(s) -0.77 -1.22 -0.10; Ni(s) 4.20 -1.27 -0.01; Al(s) 3.36 1.20 0.13"}}, "run_times": ["a search for a fragment's poses with the learned potential PET-MAD (84 atoms): 763 s on 16 vCPUs (AMD EPYC).", "a search for a step's saddles with the learned potential PET-MAD (84 atoms): 1,637 s on 16 vCPUs (AMD EPYC).", "rev-vdW-DF2 search for a saddle and its ends in our DFT code, with the learned potential PET-MAD choosing the steps, 2 runs (84 atoms): 436 to 586 s each on 16 vCPUs (AMD EPYC).", "rev-vdW-DF2 relaxation of a slab in our DFT code (64 atoms): 23 s on 16 vCPUs (AMD EPYC).", "rev-vdW-DF2 single point on a slab in our DFT code, with a search for lower electronic states, 3 runs (64 to 84 atoms): 12 to 244 s each on 16 vCPUs (AMD EPYC).", "r²SCAN+rVV10 single point on a slab in our DFT code, with a search for lower electronic states, 2 runs (64 to 84 atoms): 68 to 167 s each on 16 vCPUs (AMD EPYC).", "optB88-vdW single point on a slab in our DFT code, with a search for lower electronic states, 2 runs (64 to 84 atoms): 25 to 53 s each on 16 vCPUs (AMD EPYC).", "RPBE single point on a slab in our DFT code, with a search for lower electronic states, 2 runs (64 to 84 atoms): 17 to 42 s each on 16 vCPUs (AMD EPYC).", "searches for saddles and their ends with a learned potential, and not DFT (84 atoms): 25 s on one shared H100.", "rev-vdW-DF2 force constants of an adsorbate by finite differences in our DFT code, 4 runs (84 atoms): 317 to 471 s each on 16 vCPUs (AMD EPYC, Intel Xeon)."]}